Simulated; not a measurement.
{"formula": "LiO3", "space_group": "Imm2", "property": "altermagnetism and spin splitting", "method": {"name": "r²SCAN", "program": "dft", "known_error": "Its classing of a given order agreed with a second analysis for all 137 antiferromagnets in our tests, so it is as sure as the calculated order and structure."}, "notes": ["The remaining notes are on the crystal's structure and ground state.", "r²SCAN can choose the wrong magnetic order, or give one to a crystal that really has none."], "caution": "The crystal's structure or ground state is in some doubt; see the notes after the results.", "structure": {"cell": {"a": 2.898, "b": 4.953, "c": 5.413}, "sites": [["Li", "2a", 0, 0, 0], ["O", "2a", 0, 0, 0.5024], ["O", "4d", 0, 0.2231, 0.6422]], "relaxed_in": "r²SCAN", "starting_structure": "a calculated one from the Open Quantum Materials Database"}, "values": {"is_altermagnet": false, "largest_spin_moment_within_a_sphere_μB": 0.27}, "ground_state": {"method": "r²SCAN", "program": "dft", "energy_above_hull_meV_per_atom": 118, "magnetic_order": "antiferromagnetic"}, "notes_on_the_results": {"notes": ["In the calculated order, spins are parallel out to 2.21 Å, and opposed in all of the O2–O2 pairs at 2.74 Å and in half of the O1–O2 pairs at 2.79 Å. An element's sites are numbered as they come in the structure. The real crystal's pattern can be another.", "It isn't an altermagnet, since a translation takes one spin's atoms to the other's, which makes the two spins' bands the same at every k-point. None of the orders that were searched is one.", "The remaining notes are on the crystal's structure and ground state.", "Where a spin is spread over several atoms, as here, the gap in r²SCAN was typically about half of HSE06's in our tests."]}}